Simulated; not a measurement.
{"formula": "Sc2Ni2Rh4P", "space_group": "I4/mmm", "property": "relaxed structure and formation energy", "method": {"name": "r²SCAN", "program": "dft", "known_error": "On magnetic metals in our tests, it missed measured formation enthalpies by 0.08 eV per atom and volumes by 2% on average. Its competing phases and elements may have used one too. Put on one zero, their energies agreed within 0.13 meV per atom in nine of ten, but about one magnetic run in fifty ended in another state."}, "notes": ["A learned potential took the relaxation's first steps, and DFT finished it. No distortion of lower symmetry was looked for, except any that an order of spins or orbitals brings, so the crystal may be unstable against one.", "The hull is built from a list of measured and predicted phases of these elements, in the same method. Most of those were relaxed by a learned potential and then loosely by DFT, which in a few left the potential's cell as it was.", "In our tests the cohesive energies of 22 transition metals missed by 0.4 eV per atom on average, and a compound carries its elements' errors in proportion.", "The states at the Fermi level are averaged over about 0.1 eV.", "Our list of phases has no other structure of this formula, so none was compared."], "caution": "Some of these results are doubtful; see the notes after them.", "structure": {"cell": {"a": 5.805, "c": 7.696}, "sites": [["Sc", "4d", 0, 0.5, 0.25], ["Ni", "4e", 0, 0, 0.2717], ["Rh", "8h", 0.2664, 0.2664, 0], ["P", "2a", 0, 0, 0]], "relaxed_in": "r²SCAN", "before_relaxation": {"source": "a guess, made by putting other elements into another crystal's structure, and relaxing or resizing it with learned potentials", "space_group": "I4/mmm", "cell": {"a": 5.798, "c": 7.729}, "sites": [["Sc", "4d", 0, 0.5, 0.25], ["Ni", "4e", 0, 0, 0.2713], ["Rh", "8h", 0.2663, 0.2663, 0], ["P", "2a", 0, 0, 0]]}}, "values": {"formation_energy_eV_per_atom": -0.798, "energy_above_hull_meV_per_atom": 0, "cohesive_energy_eV_per_atom": 5.52, "band_gap_eV": 0.0, "states_at_fermi_level_per_eV_per_atom": 0.63, "unenhanced_sommerfeld_coefficient_mJ_per_K2_per_mol_of_atoms": 1.48, "density_g_per_cm3": 8.32, "volume_Å3_per_atom": 14.41, "magnetic_order": "ferromagnetic", "kind_of_order_is_decided_in_this_method": false, "net_moment_μB_per_formula_unit": 0.48, "dimensions_of_bonding": 3, "is_polar": false, "nearest_neighbours_Å": {"Ni–P": 2.09, "Rh–P": 2.19, "Sc–Rh": 2.82}, "neighbours": {"Sc": "8 Rh at 2.82 Å and 4 Ni at 2.91 Å [cuboctahedron]", "Ni": "1 P at 2.09 Å, 4 Rh at 2.60 Å and 4 Sc at 2.91 Å", "Rh": "1 P at 2.19 Å, 2 Ni at 2.60 Å, 4 Rh (2 at 2.71 and 2 at 3.09 Å) and 4 Sc at 2.82 Å [2 more Ni at 3.03 Å]", "P": "2 Ni at 2.09 Å and 4 Rh at 2.19 Å [PNi₂Rh₄ octahedron]"}, "shortest_distances_of_other_pairs_Å": {"Ni–Ni": 3.51, "Sc–Sc": 3.85}, "lowest_mixture_of_other_formulas": [{"formula": "Sc2Rh6P", "space_group": "Fm-3m", "share_of_atoms": 0.556, "formation_energy_eV_per_atom": -0.862, "structure_is_from": "Alexandria"}, {"formula": "ScNi4P2", "space_group": "P4_2/mnm", "share_of_atoms": 0.173, "formation_energy_eV_per_atom": -0.86, "structure_is_by_analogy": true}, {"formula": "ScRh", "space_group": "Pm-3m", "share_of_atoms": 0.148, "formation_energy_eV_per_atom": -1.075, "structure_is_from": "the Materials Project"}, {"formula": "Ni", "share_of_atoms": 0.123}], "energy_above_that_mixture_meV_per_atom": -11}, "notes_on_the_results": {"notes": ["The formation energy is relative to hcp Sc (ferromagnetic in r²SCAN, unlike the real metal; the moments lower that metal by about 40 meV per Sc atom), ferromagnetic fcc Ni, fcc Rh and black P (measured enthalpies usually start from red P or else from white P, which lies higher).", "The relaxed crystal is itself among the listed phases, one built by analogy with a form of Sc₂Ni₂Rh₄B.", "The magnetic order is undecided, since the lowest states are too close to rank with confidence. DFT often gives a metal weak moments that the real one lacks, so this one's may not be real."]}, "run_times": {"relaxation_and_ground_state": ["The learned potential PET-OMat, first guess at the structure, which DFT may not use (9 atoms): 11 s on 4 vCPUs (AMD EPYC).", "r²SCAN single point, 10 runs: from 9 s (9 atoms, 7×7×7 k-mesh, light settings) to 71 s (18 atoms, 144 k-points, spin-polarised, light settings) on 4 vCPUs (AMD EPYC), summing to 5.3 min.", "r²SCAN single point, 4 runs (18 atoms, spin-polarised, light settings): from 22 s (144 k-points) to 39 s (180 k-points) on 16 vCPUs (AMD EPYC), summing to 2.0 min.", "r²SCAN relaxation, 2 runs (9 atoms, spin-polarised): 17 s (7×7×7 k-mesh, 5 steps) and 28 s (9×9×9 k-mesh, 4 steps) on 16 vCPUs (AMD EPYC).", "r²SCAN single point with band energies (9 atoms, 9×9×9 k-mesh, bands at 150 k-points, spin-polarised): 20 s on 16 vCPUs (AMD EPYC).", "Together these used 72 vCPU-minutes."]}}